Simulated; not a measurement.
{"formula": "Ag2VO2(AsO4)", "space_group": "P-1", "property": "lattice thermal conductivity", "of": {"temperature_K": 300}, "method": {"name": "the phonons' Boltzmann equation with three-phonon, four-phonon and isotope scattering, and wave-like tunnelling between branches, on forces from r²SCAN", "program": "The DFT code, phono3py 4.13 and FourPhonon 1.3, with our own scripts for the force constants", "known_error": "In our tests near 300 K, some in PBEsol, crystals that were too anharmonic for this method or had imaginary modes came out at 0.3 to 4 times the measured value."}, "notes": ["The crystal is taken as perfectly ordered, and any mixing of its elements on one kind of site, as in a solid solution, would usually lower the conductivity, and greatly if their masses differ widely.", "An element's sites are numbered in the order in which the structure lists them.", "Wavevectors q are in the reciprocal axes of the conventional cell.", "The remaining notes are on the crystal's structure and ground state.", "r²SCAN puts Cu's and Ag's filled d levels too high, so such a compound's gap is typically 0.8 to 1.5 eV too narrow, and can close."], "caution": "Some of these results are doubtful; see the notes after them.", "structure": {"cell": {"a": 6.424, "b": 6.376, "c": 7.098, "alpha": 92.69, "beta": 115.85, "gamma": 89.47}, "sites": [["Ag", "2i", 0.1098, 0.3851, 0.2106], ["Ag", "2i", 0.3136, 0.5956, 0.6514], ["V", "2i", 0.1196, 0.08, 0.7296], ["As", "2i", 0.3461, 0.8504, 0.1906], ["O", "2i", 0.0022, 0.7952, 0.4999], ["O", "2i", 0.1653, 0.9966, 0.2579], ["O", "2i", 0.2103, 0.2685, 0.9083], ["O", "2i", 0.2259, 0.8114, 0.926], ["O", "2i", 0.3963, 0.6191, 0.3075], ["O", "2i", 0.4075, 0.0053, 0.7201]], "relaxed_in": "r²SCAN", "starting_structure": "a calculated one from the Materials Project"}, "values": {"conductivity_W_per_m_K": null}, "ground_state": {"method": "r²SCAN", "program": "dft", "energy_above_hull_meV_per_atom": 1, "magnetic_order": "none"}, "notes_on_the_results": {"notes": ["The conductivity isn't settled, since the calculation gives its phonons a mean width of 10.3% of their frequencies, which is too wide for the method, whose limit is 8%. That width may be the method's error, since the crystal has stiff bonds, with phonons up to 969 cm⁻¹, and where such bonds swing, as in a molecular ion, this method can overstate four-phonon scattering. Without four-phonon scattering, whose calculated rates are unsure once they are so high, the mean width would be 6.3%. The fitted force constants give no imaginary phonon.", "The solution itself came to 0.86 W/(m K), as a mean over directions. That and the figures below may be far off, and count as no values. In our tests, crystals that were too anharmonic mostly came out at 0.4 to 0.9 times their measured conductivities, but CuI at 4 times. The force constants were fitted to the forces in 142 randomly displaced supercells, with Born charges found by perturbation theory with r²SCAN.", "By direction, the solution came to 1.31 W/(m K) along a, 0.63 along b and 0.73 along c, and its principal values are 0.54, 0.72 and 1.32. The lowest lies 42° from the normal to a and c.", "The heat capacity is 2.43 MJ/(m³ K). In displacements as large as classical thermal motion's, the cubic forces are 16% of the harmonic ones. The strongest bonds set that figure, which says little of a loosely held atom. Over all the modes, most of which carry little heat, the phonons' widths are on average 10.3% of their frequencies, and would be 6.3% without four-phonon scattering. Four-phonon collisions make 23% of the scattering of those that carry the heat.", "Half of the heat is carried by phonons below 151 cm⁻¹, and nine tenths below 455, in a spectrum that reaches 969 and whose widest gap runs from 541 to 710. Half is carried by free paths of over 0.63 nm, in modes that hold 12% of the heat capacity. Half is carried by phonons that are faster than 1.4 km/s, and half by those that live longer than 0.44 ps. These medians follow whichever modes still carry the heat, so more scattering can raise them. Those figures are of the mean over directions. In the worst one, half of the heat is carried by modes that hold 4.5% of the heat capacity, and the carriers' velocities have a median component that way of 0.84 km/s, and their lifetimes a median of 0.48 ps. In the best, those are 7.7%, 1.3 km/s and 0.42 ps.", "By frequency, in steps of 100 cm⁻¹ from zero, the shares of the heat are 35, 25, 13, 10, 9, 2, 0 and 2%, with 4% above 800. By branch, counted from the lowest at each wavevector, the first 6 carry 4, 8, 2, 4, 1 and 1%, and the other 54 together 80%.", "These are the 8 modes with the largest shares of the heat on this mesh of 343 wavevectors, each with its number of equivalent wavevectors, its frequency, speed and lifetime, and their joint share: branch 4 at q = (0, 1/7, 0), ×2, 32 cm⁻¹, 3.8 km/s, 3.2 ps, 2.2%; branch 2 at q = (0, 0, 1/7), ×2, 16 cm⁻¹, 2.2 km/s, 9.0 ps, 1.9%; branch 2 at q = (0, 1/7, 0), ×2, 17 cm⁻¹, 2.1 km/s, 7.0 ps, 1.4%; branch 2 at q = (1/7, 0, 0), ×2, 20 cm⁻¹, 2.1 km/s, 6.6 ps, 1.3%; branch 2 at q = (1/7, 0, −1/7), ×2, 17 cm⁻¹, 1.8 km/s, 4.8 ps, 0.7%; branch 4 at q = (0, 1/7, 1/7), ×2, 34 cm⁻¹, 2.6 km/s, 1.7 ps, 0.4%; branch 1 at q = (0, 0, 1/7), ×2, 9 cm⁻¹, 1.6 km/s, 3.5 ps, 0.4%; branch 1 at q = (0, 1/7, 1/7), ×2, 19 cm⁻¹, 1.7 km/s, 3.5 ps, 0.4%. The modes nearest Γ also stand for the longer waves that the mesh misses, so their shares, and those of the lowest frequencies, depend on the mesh. The four-phonon rates are sampled at random, so the lifetime and share of a mode that is scattered mostly that way can be far off.", "It would be 16% higher without four-phonon scattering, the same with one isotope of each element, and the same by relaxation times. Tunnelling between modes gives 57% of it, or 0.50 W/(m K), which is left out of the shares of the heat above. Our own correction for the longest sound waves, which phono3py's mesh samples poorly, gives 2% of the conductivity. In grains of 100 nm, whose walls scatter every phonon, it is 0.85 W/(m K), or 99% as much. That includes 0.50 W/(m K) of tunnelling, which was calculated again with the walls' scattering added to the modes' widths. Of the heat in those grains, tunnelling aside, half is carried below 155 cm⁻¹ and nine tenths below 456, and the lowest three branches carry 12%. With tunnelling, the conductivity within such a grain is 1.31 W/(m K) along a, 0.62 along b and 0.73 along c. Tunnelling isn't calculated again for the mean values without four-phonon scattering and with one isotope of each element, but is held at 0.50 W/(m K).", "By the fitted force constants, the lowest optical mode at Γ is 27 cm⁻¹, with 97% of its kinetic energy on Ag (71% on Ag2 and 26% on Ag1); and the lowest mode of the waves that double the cell, at q = (0, 0, 1/2), is 17 cm⁻¹, with 86% of its kinetic energy on Ag (51% on Ag2 and 35% on Ag1). Under 40 cm⁻¹ the fit can be off by tens of cm⁻¹, and can hide a weak instability. A mode can be low because its atoms are heavy, so these shares needn't show which atom is held most loosely.", "At 300 K its phonons are strongly damped. Heat then also shifts their frequencies, which is left out, and can change the value by a third or more. The widths and the four-phonon share may be too high, and the conductivity too low, since the crystal has stiff bonds, with phonons up to 969 cm⁻¹, and where such bonds swing, as in a molecular ion, this method can overstate four-phonon scattering.", "A separate calculation of its harmonic spectrum, by frozen waves, found no imaginary mode at its own wavevectors.", "The remaining notes are on the crystal's structure and ground state.", "The crystal's relaxation moved far from the starting structure."]}, "run_times": {"this_property": ["Drawing of randomly displaced supercells: 3 s on 4 vCPUs (AMD EPYC).", "r²SCAN single point, 146 runs: from 10 s (60 atoms, 9 k-points) to 64 s (100 atoms, 16 k-points) on 16 vCPUs, summing to 53 min.", "r²SCAN DFPT permittivity and Born charges with their ground state (20 atoms, 72 k-points, further k-points of its own for the field's response): 48 s on 16 vCPUs (AMD EPYC).", "phono3py and FourPhonon, phonon Boltzmann transport with three-phonon scattering and randomly sampled four-phonon processes, after a fit of force constants to given forces (20 atoms, 343 three-phonon q-points): 20 min on 16 vCPUs (AMD EPYC).", "Together these used 20 vCPU-hours."]}}